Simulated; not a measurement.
{"formula": "NaLa2TaO6", "space_group": "P2_1/c", "property": "refractive index and optical absorption", "method": {"name": "r²SCAN by independent particles, moved to HSE06's gap, without excitons, local fields, phonons or spin–orbit coupling", "program": "dft", "known_error": "In our tests on 54 crystals with direct gaps over 1.2 eV, it missed the refractive index measured below the gap by 3% on average, while Abbe numbers were about a quarter too high, and absorption near the edge was often only half the measured."}, "notes": ["r²SCAN misplaces the f levels of La, so the transitions from or to them are unreliable.", "The onsets share the error of HSE06's gap. In our tests on 35 oxides of early transition metals to which it gave over 4 eV, HSE06's gap was always wider than the measured one, mostly an edge of absorption, by 1.0 eV on average.", "Coordinates of k are in the reciprocal axes of the conventional cell.", "The remaining notes are on the crystal's structure and ground state.", "In a wide-gap oxide of Ti, V, Nb, Ta, Mo or W, the gap in r²SCAN is typically 0 to 15% below the measured edge of absorption, by our tests."], "values": {"refractive_index_at_long_wavelengths": 2.0, "electronic_permittivity": 3.98, "refractive_index_at_589_nm": 2.03, "refractive_index_at_589_nm_by_polarisation": {"at 15° from c": 2.0, "along b": 2.04, "at 20° from a": 2.05}, "birefringence_at_long_wavelengths": 0.046, "birefringence_at_589_nm": 0.049, "abbe_number": 40, "onset_of_direct_absorption_at_1_per_μm_eV": 5.96, "onset_above_band_gap_eV": 0.26, "onset_of_direct_absorption_at_10_per_μm_eV": 6.22, "direct_absorption_at_589_nm_per_μm": 0, "efficiency_of_an_ideal_solar_cell_0.5_μm_thick_by_direct_absorption_percent": 0.0}, "structure": {"cell": {"a": 5.692, "b": 5.975, "c": 9.882, "beta": 124.32}, "sites": [["Na", "2a", 0, 0, 0], ["La", "4e", 0.2293, 0.0587, 0.7456], ["Ta", "2d", 0.5, 0, 0.5], ["O", "4e", 0.1634, 0.1753, 0.4489], ["O", "4e", 0.2615, 0.7226, 0.4304], ["O", "4e", 0.3884, 0.0521, 0.2718]], "relaxed_in": "r²SCAN", "starting_structure": "a calculated one from the Materials Project"}, "ground_state": {"method": "r²SCAN", "program": "dft", "energy_above_hull_meV_per_atom": 0, "magnetic_order": "none"}, "notes_on_the_results": {"notes": ["Every transition is moved up by 1.23 eV, which makes the least direct gap 5.86 eV, as in HSE06. The band gap in HSE06 is 5.70 eV, and without phonons nothing is absorbed between the two.", "The transition across r²SCAN's least direct gap, at a point near k = (0.21, 0, −0.23), is weak: its Kane energy 2|p|²/m is 0.07 eV, as a mean over polarisations. The first transition at that point whose mean Kane energy is 1 eV or more lies 1.09 eV higher.", "Some polarisation reaches 1 per μm at 5.91 eV, and at 6.00 eV all of them do, a spread of 0.09 eV. The first polarisation lies along b and the last at 18° from a, 90° apart.", "Up to 13 eV, the mean ε₂, smoothed, has peaks of 6.5 at 7.2 eV, 5.3 at 10.6 eV and 4.2 at 12.5 eV."]}, "run_times": {"this_property": ["HSE06 single point with band energies (20 atoms, 24 k-points, bands at 8 k-points): 21 s on 16 vCPUs (AMD EPYC).", "r²SCAN single point with independent-particle optics, 2 runs (20 atoms, 75 k-points): 31 s (1 k-point for the optics, 96 empty bands) and 10 min (118 empty bands) on 4 vCPUs (AMD EPYC).", "Together these used 49 vCPU-minutes."]}}